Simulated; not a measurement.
{"formula": "Na3Bi2InS6", "space_group": "C2/m", "property": "refractive index and optical absorption", "method": {"name": "r²SCAN with spin–orbit coupling, by independent particles, with the shift that would give HSE06's gap without the coupling, and without excitons, local fields or phonons", "program": "dft", "known_error": "In our tests it missed 15 measured gaps of compounds of Tl, Pb or Bi by 0.4 eV on average, mostly too low, and eight refractive indices were 4% too high."}, "notes": ["Each transition is smeared by 0.1 eV, which limits how well an onset is placed.", "The remaining notes are on the crystal's structure and ground state.", "Without spin–orbit coupling, the gap in r²SCAN of a compound of Pb, Bi or Po can be far wider than the real one, as it is in PbTe and Bi₂Te₃.", "With spin–orbit coupling a gap in r²SCAN is usually too narrow, so it needn't be nearer the real one than the gap without."], "structure": {"cell": {"a": 6.888, "b": 11.943, "c": 7.091, "beta": 108.96}, "sites": [["Na", "2a", 0, 0, 0], ["Na", "4g", 0, 0.3304, 0], ["Bi", "4h", 0, 0.1664, 0.5], ["In", "2d", 0, 0.5, 0.5], ["S", "4i", 0.2616, 0, 0.7301], ["S", "8j", 0.2359, 0.3419, 0.7325]], "relaxed_in": "r²SCAN", "starting_structure": "a calculated one from the Alexandria database"}, "values": {"refractive_index_at_long_wavelengths": 2.81, "electronic_permittivity": 7.91, "refractive_index_at_589_nm": 3.31, "refractive_index_at_589_nm_by_polarisation": {"perpendicular to the ab plane": 2.99, "along a": 3.45, "along b": 3.46}, "birefringence_at_long_wavelengths": 0.26, "birefringence_at_589_nm": 0.468, "abbe_number": null, "onset_of_direct_absorption_at_1_per_μm_eV": 2.26, "onset_above_band_gap_eV": 0.29, "onset_of_direct_absorption_at_10_per_μm_eV": 2.46, "direct_absorption_at_589_nm_per_μm": 0, "efficiency_of_an_ideal_solar_cell_0.5_μm_thick_by_direct_absorption_percent": 15.2}, "ground_state": {"method": "r²SCAN", "program": "dft", "energy_above_hull_meV_per_atom": 10, "magnetic_order": "none"}, "notes_on_the_results": {"notes": ["Every transition is moved up by 0.34 eV, which without the coupling would make the least direct gap 2.67 eV, as in HSE06. The coupling narrows r²SCAN's least direct gap by 0.54 eV, to 1.79 eV, which the shift makes 2.13 eV. It narrows r²SCAN's band gap by 0.43 eV, and the same change turns the 2.40 eV in HSE06 into 1.97 eV.", "The polarisations' onsets lie close together: their spread, from where one reaches 1 per μm to where all do, is 0.02 eV.", "Up to 9 eV, the mean ε₂, smoothed by 0.1 eV, has peaks of 5.6 at 2.6 eV, 11 at 3.4 eV, 12 at 4.8 eV and 5.0 at 7.4 eV.", "The mean index rises by 0.6719 from 656 to 486 nm, for an Abbe number of 3.4, which doesn't count, since the crystal absorbs at or near those wavelengths.", "Sunlight (AM1.5G) offers 15.2 mA/cm² above the band gap of 1.97 eV, of which a film 500 nm thick on a mirror, with no reflection at its front, absorbs 9.9 by direct transitions. With only the radiative loss of a perfect absorber with that gap, a film's efficiency would be 15.2%.", "Without the coupling, by the same functional and shift, absorption would reach 1 per μm at 2.89 eV, which is 0.49 eV above its band gap of 2.40 eV; the index at 589 nm would be 2.98; a film's efficiency would be 5.1%."]}, "run_times": {"this_property": ["r²SCAN single point (12 atoms, 36 k-points): 8 s on 4 vCPUs (AMD EPYC).", "HSE06 single point with band energies (12 atoms, 36 k-points, bands at 8 k-points): 21 s on 16 vCPUs (AMD EPYC).", "r²SCAN+SOC single point with band energies (12 atoms, 36 k-points, with a search for the band edges over many further k-points): 9 s on 16 vCPUs (AMD EPYC).", "r²SCAN+SOC single point with independent-particle optics (12 atoms, 60 k-points, 1,620-point k-mesh for the optics, 210 bands): 7.2 min on 16 vCPUs (AMD EPYC).", "r²SCAN single point with independent-particle optics (12 atoms, 60 k-points, 1,620-point k-mesh for the optics, 105 bands): 54 s on 16 vCPUs (AMD EPYC).", "r²SCAN single point with independent-particle optics (12 atoms, 4×4×4 k-mesh, 105 bands, k·p interpolation between the k-points): 62 s on 4 vCPUs (AMD EPYC).", "Together these used 2.4 vCPU-hours."]}}